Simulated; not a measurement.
{"material": "amorphous Er₀.₆Nb₀.₄O₁.₉ on GaN", "family": "amorphous insulators on GaN and silicon carbide", "design": {"channel": "GaN", "host": "Er", "guest": "Nb", "share": 0.4, "nitrogen": 0}, "what": "one cell of amorphous Er₀.₆Nb₀.₄O₁.₉", "formula": "Er20Nb14O65", "method": "Quenched from the melt with the learned potential PET-MAD, which also gave the vibrations, and relaxed with its cell in r²SCAN (our DFT code). The gap with vibrations is from one snapshot, so its difference from the gap at rest is noisy. A gap is at Γ. It passes over one filled level for every 20 anions, and up to as many empty ones that are spread over fewer than ten atoms. The optical permittivity is from r²SCAN in VASP.", "check_against_measurements": {"summary": "Barriers for holes were compared with 18 photoemission values from three groups, mostly of simple oxides on GaN. A change of insulator within one group's values was 0.63 eV off, against 1.03 eV for predicting no change, but among the metal oxides alone it was hardly better than predicting no change. Barriers for electrons failed the same check (1.6 eV off, no better than no change), and oxynitrides, the interface's own dipole and the other properties are unchecked.", "properties": {"barrier for holes": {"bar": "missed, with an error in a change of 0.63 eV, where 0.5 was allowed and predicting no change gives 1.03", "least_change_taken_as_resolved": "0.65 eV"}}, "failed": {"barrier for electrons": "an error in a change of 1.63 eV, against a bar of 0.50 and 1.60 for predicting no change"}}, "known_limit": "Against 12 measured cases on GaN and SiC, ten of this method's conduction edges were within about 0.8 eV, as often high as low. MgO's was about 3 eV too low, and that of an oxide of Al and Ti 1.5 eV too high. So a change in the barrier for electrons between insulators was no better than predicting none. Where our DFT code holds a lanthanide's 4f shell in the core, it uses pslibrary's PAW files with an added f projector. That projector was set by agreement with VASP, so a repeat in VASP isn't wholly independent.", "caveats": ["The learned potential treated Er as Y. DFT has Er with its 4f shell in the core, so the edges leave out any 4f levels.", "By our own rule, a cell is partly crystallised if its cations' strongest Bragg peak is over half a perfect crystal's. Glassy ones have 0.15 to 0.4 of it, and some lie between.", "The hybrid's gaps of these glasses can miss those of real films by about 2 eV either way. Silica's is 9.9 eV against a measured 8.9 (Afanas'ev and Stesmans, 2000), and MgO's barriers on GaN are 2.3 eV for holes and 0.1 for electrons, against a measured 1.2 and 2.8 (Supardan and colleagues, 2019)."], "quench_ps": 13.8, "partly_crystallised": false, "density_g_cm3": 7.051, "optical_permittivity_zz": 4.208, "gap_ev": {"r2scan": 3.748, "hse06": 4.823, "dielectric_dependent_pbe0": 5.479, "dielectric_dependent_pbe0_with_vibrations": 5.034}, "cations": {"Er": {"anions_around": 7.1, "median_bond_angstrom": 2.296}, "Nb": {"anions_around": 5.857, "median_bond_angstrom": 1.988}}, "largest_force_left_ev_angstrom": 0.051, "structure_from_learned_potential": {"lattice_angstrom": [[11.18, 0.0, 0.0], [0.0, 11.18, 0.0], [0.0, 0.0, 11.18]], "sites_fractional": [["O", 0.4378, 0.3871, 0.7336], ["O", 0.8879, 0.3298, 0.6336], ["O", 0.9928, 0.6281, 0.1949], ["Er", 0.1949, 0.1242, 0.8547], ["Er", 0.6533, 0.9824, 0.5623], ["O", 0.3346, 0.1953, 0.3618], ["Nb", 0.3721, 0.4418, 0.1391], ["Er", 0.9509, 0.8831, 0.4465], ["O", 0.607, 0.8979, 0.3016], ["O", 0.6518, 0.1396, 0.6683], ["Nb", 0.7502, 0.9625, 0.2249], ["O", 0.3015, 0.7862, 0.6629], ["O", 0.0042, 0.6774, 0.4487], ["Er", 0.1631, 0.6556, 0.5935], ["O", 0.6697, 0.869, 0.758], ["O", 0.4849, 0.3061, 0.1606], ["O", 0.2914, 0.9474, 0.4394], ["Nb", 0.2706, 0.9484, 0.5985], ["O", 0.297, 0.5809, 0.2045], ["O", 0.4211, 0.0558, 0.1274], ["Er", 0.4221, 0.9866, 0.3045], ["Er", 0.6826, 0.4089, 0.1513], ["O", 0.2589, 0.3788, 0.0174], ["O", 0.2185, 0.0281, 0.03], ["O", 0.0285, 0.2362, 0.4608], ["O", 0.6891, 0.5052, 0.9716], ["O", 0.1691, 0.4073, 0.4645], ["O", 0.678, 0.2913, 0.3181], ["Er", 0.4569, 0.1873, 0.6766], ["O", 0.6576, 0.0298, 0.1083], ["Nb", 0.3085, 0.4102, 0.8414], ["O", 0.3344, 0.8517, 0.1757], ["Er", 0.1694, 0.7457, 0.2218], ["O", 0.0992, 0.904, 0.5841], ["Er", 0.7087, 0.909, 0.9481], ["Er", 0.6243, 0.7039, 0.2467], ["Nb", 0.3566, 0.5812, 0.3883], ["Nb", 0.5616, 0.606, 0.9696], ["O", 0.4592, 0.9768, 0.6296], ["Er", 0.0635, 0.3824, 0.0595], ["O", 0.4272, 0.4874, 0.9693], ["O", 0.1122, 0.7812, 0.0327], ["Nb", 0.361, 0.9278, 0.02], ["Nb", 0.8989, 0.6195, 0.3307], ["Er", 0.8819, 0.2206, 0.3171], ["Nb", 0.8493, 0.204, 0.0071], ["O", 0.6898, 0.2613, 0.027], ["O", 0.8104, 0.767, 0.3444], ["O", 0.3513, 0.5536, 0.5522], ["O", 0.9035, 0.8749, 0.8835], ["O", 0.822, 0.8525, 0.1203], ["O", 0.626, 0.7437, 0.0461], ["O", 0.0255, 0.0529, 0.7726], ["O", 0.2881, 0.928, 0.8473], ["O", 0.4113, 0.4236, 0.3288], ["O", 0.7928, 0.085, 0.9026], ["Nb", 0.1847, 0.2693, 0.3531], ["Er", 0.5331, 0.5236, 0.6287], ["O", 0.1966, 0.3706, 0.2229], ["O", 0.1771, 0.3185, 0.8053], ["Nb", 0.733, 0.7093, 0.6935], ["O", 0.8591, 0.9936, 0.6189], ["O", 0.8834, 0.3337, 0.1469], ["O", 0.0832, 0.166, 0.2632], ["O", 0.5458, 0.6366, 0.8024], ["O", 0.0312, 0.1894, 0.0071], ["O", 0.2529, 0.5584, 0.7923], ["O", 0.065, 0.7554, 0.7549], ["O", 0.8699, 0.0939, 0.1597], ["O", 0.5927, 0.7265, 0.597], ["O", 0.5421, 0.1106, 0.4175], ["O", 0.5241, 0.335, 0.5211], ["O", 0.8083, 0.6678, 0.8447], ["O", 0.4904, 0.6705, 0.3791], ["O", 0.5287, 0.548, 0.1485], ["O", 0.3928, 0.2014, 0.8658], ["O", 0.9128, 0.4479, 0.3985], ["Er", 0.8858, 0.4834, 0.7912], ["Er", 0.8421, 0.1625, 0.7225], ["O", 0.7511, 0.5579, 0.261], ["O", 0.9995, 0.5292, 0.9497], ["O", 0.2289, 0.6896, 0.4046], ["O", 0.396, 0.7585, 0.9566], ["Er", 0.934, 0.7061, 0.0026], ["O", 0.864, 0.7774, 0.6171], ["Er", 0.4709, 0.8325, 0.7686], ["Er", 0.5225, 0.1642, 0.01], ["Nb", 0.518, 0.2714, 0.371], ["Er", 0.0579, 0.0212, 0.1335], ["O", 0.0313, 0.5147, 0.6492], ["O", 0.8778, 0.3057, 0.8743], ["O", 0.0537, 0.893, 0.2805], ["O", 0.7321, 0.5385, 0.6602], ["Er", 0.2161, 0.7347, 0.8744], ["O", 0.2649, 0.1078, 0.6563], ["O", 0.8129, 0.0297, 0.3764], ["Nb", 0.0031, 0.3968, 0.5305], ["Nb", 0.9697, 0.8993, 0.7324], ["O", 0.5102, 0.969, 0.9283]]}, "structure_after_r2scan": {"lattice_angstrom": [[10.901, 0.12, 0.141], [0.12, 11.142, 0.071], [0.141, 0.071, 11.028]], "sites_fractional": [["O", 0.4483, 0.3939, 0.7288], ["O", 0.8915, 0.3358, 0.6375], ["O", 0.9963, 0.6404, 0.1869], ["Er", 0.1949, 0.1261, 0.8548], ["Er", 0.6572, 0.988, 0.5544], ["O", 0.3328, 0.1794, 0.3419], ["Nb", 0.3835, 0.4455, 0.1396], ["Er", 0.9534, 0.8875, 0.4476], ["O", 0.5944, 0.8866, 0.3098], ["O", 0.6519, 0.148, 0.6574], ["Nb", 0.7487, 0.945, 0.2312], ["O", 0.307, 0.7851, 0.6712], ["O", 0.0077, 0.6893, 0.44], ["Er", 0.1464, 0.6791, 0.5997], ["O", 0.6773, 0.8778, 0.7563], ["O", 0.5003, 0.3056, 0.1644], ["O", 0.2945, 0.9413, 0.4448], ["Nb", 0.28, 0.9519, 0.6059], ["O", 0.2894, 0.5711, 0.2084], ["O", 0.4189, 0.0615, 0.1216], ["Er", 0.418, 0.9933, 0.3025], ["Er", 0.6937, 0.4114, 0.1517], ["O", 0.274, 0.3743, 0.0302], ["O", 0.2165, 0.0277, 0.0295], ["O", 0.0208, 0.2458, 0.4505], ["O", 0.7038, 0.5075, 0.9672], ["O", 0.1737, 0.4096, 0.4556], ["O", 0.6842, 0.2922, 0.3177], ["Er", 0.4587, 0.1984, 0.6669], ["O", 0.6525, 0.0152, 0.114], ["Nb", 0.3215, 0.4087, 0.8497], ["O", 0.3441, 0.8492, 0.1816], ["Er", 0.1767, 0.7425, 0.2268], ["O", 0.1011, 0.8933, 0.5908], ["Er", 0.7152, 0.9046, 0.951], ["Er", 0.5961, 0.6917, 0.2707], ["Nb", 0.3241, 0.5394, 0.4155], ["Nb", 0.5737, 0.6141, 0.9664], ["O", 0.4623, 0.9816, 0.6289], ["Er", 0.0666, 0.3673, 0.0273], ["O", 0.4441, 0.4877, 0.9644], ["O", 0.1256, 0.7918, 0.0362], ["Nb", 0.3628, 0.9303, 0.023], ["Nb", 0.8978, 0.633, 0.3233], ["Er", 0.8808, 0.2101, 0.3099], ["Nb", 0.8468, 0.1979, 0.0065], ["O", 0.6878, 0.2687, 0.025], ["O", 0.8045, 0.7823, 0.3458], ["O", 0.3221, 0.5475, 0.5809], ["O", 0.9142, 0.8938, 0.8956], ["O", 0.8406, 0.8532, 0.1164], ["O", 0.6296, 0.7429, 0.0594], ["O", 0.0269, 0.0611, 0.7633], ["O", 0.2933, 0.9337, 0.8417], ["O", 0.375, 0.396, 0.3185], ["O", 0.7702, 0.0908, 0.8984], ["Nb", 0.1731, 0.2579, 0.3357], ["Er", 0.5295, 0.5392, 0.6119], ["O", 0.1392, 0.3637, 0.2165], ["O", 0.1726, 0.3235, 0.8375], ["Nb", 0.7353, 0.715, 0.6901], ["O", 0.8592, 0.9997, 0.6164], ["O", 0.8848, 0.3248, 0.1401], ["O", 0.0808, 0.1383, 0.2637], ["O", 0.5551, 0.6491, 0.796], ["O", 0.0298, 0.1706, 0.0], ["O", 0.2551, 0.5565, 0.8164], ["O", 0.061, 0.7558, 0.7764], ["O", 0.863, 0.086, 0.1583], ["O", 0.5985, 0.7465, 0.5871], ["O", 0.5439, 0.1074, 0.4148], ["O", 0.5052, 0.3387, 0.5084], ["O", 0.8055, 0.6845, 0.8487], ["O", 0.4922, 0.5887, 0.4113], ["O", 0.532, 0.5493, 0.1497], ["O", 0.3978, 0.206, 0.8606], ["O", 0.9064, 0.4713, 0.4053], ["Er", 0.8782, 0.4853, 0.797], ["Er", 0.838, 0.1677, 0.7198], ["O", 0.748, 0.5701, 0.2583], ["O", 0.9951, 0.5292, 0.9456], ["O", 0.2365, 0.6838, 0.4101], ["O", 0.4061, 0.76, 0.9558], ["Er", 0.9495, 0.7114, 0.9926], ["O", 0.8769, 0.7803, 0.6183], ["Er", 0.4792, 0.841, 0.7703], ["Er", 0.5327, 0.1584, 0.0008], ["Nb", 0.5141, 0.266, 0.3591], ["Er", 0.0459, 0.997, 0.1207], ["O", 0.0289, 0.5246, 0.6481], ["O", 0.8858, 0.3054, 0.8748], ["O", 0.0586, 0.89, 0.2825], ["O", 0.7315, 0.5457, 0.658], ["Er", 0.2289, 0.7396, 0.8733], ["O", 0.2636, 0.1146, 0.6547], ["O", 0.8058, 0.0256, 0.3785], ["Nb", 0.0022, 0.4087, 0.528], ["Nb", 0.9699, 0.9068, 0.7339], ["O", 0.5149, 0.9699, 0.9259]]}, "run_times": ["r²SCAN and HSE06 on the channel's crystal in our DFT code (4 atoms): 11 s on 16 vCPUs (Intel Xeon).", "melt, quench and vibrations of the glass with PET-MAD, 6 runs (99 atoms): 992 to 2,217 s each on 4 vCPUs (AMD EPYC, Intel Xeon).", "r²SCAN relaxation of the glass in our DFT code, 6 runs (99 atoms): 224 to 645 s each on 16 vCPUs (AMD EPYC, Intel Xeon).", "levels of the glass in our DFT code, once with HSE06 and twice with dielectric-dependent PBE0, 6 runs (99 atoms): 274 to 378 s each on 16 vCPUs (AMD EPYC).", "melt and quench of the insulator on the channel with PET-MAD, 10 runs (281 atoms): 888 to 5,914 s each on 16 vCPUs (AMD EPYC, Intel Xeon).", "r²SCAN relaxation of the stack in our DFT code, 10 runs (371 atoms): 535 to 1,474 s each on 16 vCPUs (AMD EPYC, Intel Xeon)."]}